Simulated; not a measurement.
{"formula": "Na3Ni5O10", "space_group": "P-1", "property": "relaxed structure and formation energy", "method": {"name": "r²SCAN+U (U = 2.4 eV on Ni)", "program": "dft", "known_error": "On oxides and halides with a U in our tests, it missed measured formation enthalpies by 0.03 eV per atom and volumes by 1% on average. Its competing phases and elements may have used any of our builds. Put on one zero, their energies agreed within 0.13 meV per atom in nine of ten, but about one magnetic run in fifty ended in another state."}, "notes": ["A learned potential took the relaxation's first steps, and DFT finished it. No distortion of lower symmetry was looked for, except any that an order of spins or orbitals brings, so the crystal may be unstable against one.", "The hull is built from a list of measured and predicted phases of these elements, in the same method. Most of those were relaxed by a learned potential and then loosely by DFT, which in a few left the potential's cell as it was.", "The energies of the metals with a U, and of O₂, F₂ and Cl₂, each have a shift that is fitted to measured formation enthalpies.", "A label such as Na1 counts that element's sites, in the structure's order.", "The formation energy is relative to bcc Na, Ni's fitted energy and O₂'s fitted energy.", "Our list of phases has no other structure of this formula, so none was compared.", "Its gap is called direct or indirect in the zone of the magnetic cell, which is twice as large as the crystal's primitive cell and folds its bands.", "In our tests on oxides, the gap in r²SCAN with a U missed measured ones by 0.5 eV on average, and was about as often too wide as too narrow.", "r²SCAN+U can choose the wrong magnetic order, or give one to a crystal that really has none."], "caution": "Some of these results are doubtful; see the notes after them.", "values": {"formation_energy_eV_per_atom": -1.185, "energy_above_hull_meV_per_atom": 15, "band_gap_eV": 0.74, "gap_is_direct": false, "least_direct_gap_eV": 0.77, "density_g_per_cm3": 4.55, "volume_Å3_per_atom": 10.6, "magnetic_order": "antiferromagnetic", "kind_of_order_is_decided_in_this_method": false, "net_moment_μB_per_formula_unit": 0.0, "dimensions_of_bonding": 3, "is_polar": false, "nearest_neighbours_Å": {"Ni–O": 1.85, "Na–O": 2.32}, "neighbours": {"Na1 and Na2": "6 O at 2.32 to 2.43 Å", "Ni1 and Ni3": "6 O at 1.86 to 2.09 Å [NiO₆ octahedron, uneven bonds, angles 78 to 102°]", "Ni2": "6 O at 1.85 to 1.94 Å [NiO₆ octahedron, angles 83 to 97°]", "O1, O2 and O4": "3 Ni at 1.85 to 2.09 Å and 2 Na at 2.32 to 2.38 Å", "O3": "3 Ni (1 at 1.88, 1 at 1.89 and 1 at 1.95 Å) and 1 Na at 2.37 Å", "O5": "3 Ni (1 at 1.88, 1 at 1.91 and 1 at 1.94 Å) and 2 Na at 2.38 and 2.43 Å"}, "shortest_distances_of_other_pairs_Å": {"Ni–Ni": 2.77, "Na–Na": 2.85, "Na–Ni": 3.11}, "lowest_mixture_of_other_formulas": [{"formula": "Na2Ni3O6", "space_group": "C2/m", "share_of_atoms": 0.611, "formation_energy_eV_per_atom": -1.23, "structure_is_by_analogy": true}, {"formula": "NaNi2O4", "space_group": "P2_1/m", "share_of_atoms": 0.389, "formation_energy_eV_per_atom": -1.155, "structure_is_from": "our own calculations"}], "energy_above_that_mixture_meV_per_atom": 15}, "structure": {"cell": {"a": 4.853, "b": 6.358, "c": 6.946, "alpha": 110.41, "beta": 96.07, "gamma": 103.87}, "sites": [["Na", "1a", 0, 0, 0], ["Na", "2i", 0.2052, 0.3973, 0.3883], ["Ni", "1c", 0, 0.5, 0], ["Ni", "2i", 0.199, 0.9004, 0.4032], ["Ni", "2i", 0.3969, 0.2966, 0.7978], ["O", "2i", 0.081, 0.3898, 0.702], ["O", "2i", 0.0865, 0.9747, 0.6629], ["O", "2i", 0.2866, 0.8083, 0.1349], ["O", "2i", 0.2919, 0.3749, 0.0607], ["O", "2i", 0.4892, 0.2049, 0.5259]], "relaxed_in": "r²SCAN+U (U = 2.4 eV on Ni)", "before_relaxation": {"source": "a calculated one from the Materials Project", "space_group": "P-1", "cell": {"a": 4.858, "b": 6.324, "c": 6.914, "alpha": 110.05, "beta": 96.11, "gamma": 103.95}, "sites": [["Na", "1a", 0, 0, 0], ["Na", "2i", 0.2062, 0.3976, 0.3889], ["Ni", "1c", 0, 0.5, 0], ["Ni", "2i", 0.1994, 0.8998, 0.4031], ["Ni", "2i", 0.3973, 0.2974, 0.7983], ["O", "2i", 0.0821, 0.3921, 0.7034], ["O", "2i", 0.0879, 0.9755, 0.6642], ["O", "2i", 0.2855, 0.8064, 0.1332], ["O", "2i", 0.2929, 0.3755, 0.0611], ["O", "2i", 0.4884, 0.2068, 0.5266]]}}, "notes_on_the_results": {"notes": ["Through its 6 O, Na1 shares edges with 2 Na and 6 Ni, and corners with 6 Ni. Through its 6 O, Na2 shares edges with 3 Na and 6 Ni, and corners with 6 Ni. Through its 6 O, Ni1 shares edges with 4 Na and 6 Ni, and corners with 2 Na. Through its 6 O, Ni2 shares edges with 4 Na and 6 Ni, and corners with 3 Na. Through its 6 O, Ni3 shares edges with 3 Na and 6 Ni, and corners with 5 Na.", "The magnetic order is undecided, since the lowest states are too close to rank with confidence.", "The gap depends on the order: in r²SCAN+U and on the same k-points, another state, with a net moment of 1.0 μB per formula unit, has a gap that is 0.09 eV narrower.", "Occupations of the d shells' natural orbitals, out of 1 for each spin, with U = 2.4 eV on Ni: Ni1, majority 1.00 × 2, 0.99 × 2, 0.59 and minority 1.00, 0.99 × 2, 0.38, 0.24; Ni2, majority 1.00 × 2, 0.99, 0.55, 0.53 and minority 1.00 × 2, 0.99, 0.53, 0.52; Ni3, majority 1.00 × 2, 0.99 × 2, 0.59 and minority 0.99 × 3, 0.36, 0.25.", "The electrons with a U may settle in several states, and this is the lowest that a search found in this cell."]}, "run_times": {"relaxation_and_ground_state": ["The learned potential PET-OMat, first guess at the structure, which DFT may not use (18 atoms): 11 s on 4 vCPUs (AMD EPYC).", "r²SCAN+U single point, 29 runs: from 7 s (18 atoms, 96 k-points, light settings) to 89 s (36 atoms, 48 k-points, spin-polarised, light settings) on 16 vCPUs, summing to 17 min.", "r²SCAN+U search for the lowest filling of the orbitals, 3 runs (spin-polarised, light settings): from 23 s (36 atoms, 8 k-points) to 92 s (18 atoms, 12 k-points) on 4 vCPUs, summing to 2.5 min.", "r²SCAN+U relaxation, 2 runs (spin-polarised): 66 s (18 atoms, 96 k-points, 8 steps) and 2.0 min (36 atoms, 120 k-points, 6 steps) on 16 vCPUs (Intel Xeon).", "r²SCAN+U single point with band energies, 2 runs (36 atoms, 120 k-points, spin-polarised): 83 s (bands at 31 k-points) and 4.1 min (bands at 213 k-points) on 16 vCPUs (Intel Xeon).", "Together these used 7.0 vCPU-hours."]}}